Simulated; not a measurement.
{"formula": "ScMg2Pt3", "space_group": "P4/mmm", "property": "plasma frequency and Fermi velocity", "method": {"name": "r²SCAN", "program": "The DFT code and BoltzTraP2 26.3.1", "known_error": "In our tests on 28 metals, its plasma frequencies missed the measured ones by 13% in the median and were mostly too high, most of all in the magnets Fe and FeSn, at 1.7 and 2.6 times the measured."}, "notes": ["BoltzTraP2 interpolated the bands from 1245 irreducible k-points. The sums over the Fermi surface are at 300 K, without spin–orbit coupling. The plasma frequency is Drude's, unscreened. All electrons are taken to have one mean free path λ, which isn't calculated. Correlations that make electrons heavier are left out."], "structure": {"cell": {"a": 3.303, "c": 8.947}, "sites": [["Sc", "1a", 0, 0, 0], ["Mg", "2g", 0, 0, 0.34], ["Pt", "1d", 0.5, 0.5, 0.5], ["Pt", "2h", 0.5, 0.5, 0.1702]], "relaxed_in": "r²SCAN", "starting_structure": "a calculated one from the Alexandria database"}, "values": {"plasma_frequency_eV": 6.19, "rms_fermi_velocity_1e5_m_per_s": 9.23, "resistivity_times_mean_free_path_1e-16_ohm_m2": 12.3, "lowest_plasma_frequency_eV": 4.27, "highest_plasma_frequency_eV": 6.96, "resistivity_times_mean_free_path_along_best_axis_1e-16_ohm_m2": 10.2, "resistivity_times_mean_free_path_along_worst_axis_1e-16_ohm_m2": 21.2}, "ground_state": {"method": "r²SCAN", "program": "dft", "energy_above_hull_meV_per_atom": 7, "magnetic_order": "none"}, "notes_on_the_results": {"notes": ["The plasma frequency is 6.96 eV in the ab plane and 4.27 along c, with a root mean square of 6.19. On their own k-mesh, these sums have 0.28 states per eV and atom at the Fermi level.", "The resistivity times λ is 10.2 × 10⁻¹⁶ Ω m² in the ab plane and 21.2 along c, with a harmonic mean of 12.3."]}, "run_times": {"this_property": ["r²SCAN single point with band energies, 5 runs (6 atoms, 432 k-points): from 10 s (bands at 84 k-points) to 26 s (bands at 320 k-points) on 4 vCPUs (AMD EPYC), summing to 98 s.", "r²SCAN single point with band energies, 2 runs (6 atoms, 432 k-points): 7 s (bands at 480 k-points) and 12 s (bands at 1,245 k-points) on 16 vCPUs (AMD EPYC).", "BoltzTraP2, band interpolation and Boltzmann transport, 4 runs (6 atoms, 4 bands): from 7 s (84 irreducible k-points) to 15 s (1,245 irreducible k-points) on 4 vCPUs (AMD EPYC), summing to 37 s.", "Together these used 14 vCPU-minutes."]}}